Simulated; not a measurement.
{"formula": "Li2MnSiS4", "space_group": "I-4", "property": "electric field gradients and quadrupole couplings", "method": {"name": "r²SCAN", "program": "dft", "known_error": "In our tests on 74 crystals, none a known magnet or with a U, 83 quadrupole couplings lay typically 10% from the measured ones, but small ones can be far off, and in four salts with nearly degenerate d orbitals Fe's Mössbauer splittings were mostly 1.6 to 3 times too large."}, "notes": ["The gradients are for atoms at rest. Vzz is the tensor's principal value of largest size. A coupling is the size of eQVzz/h, for the isotope's tabulated quadrupole moment Q (Stone, IAEA, INDC(NDS)-0833, 2021). A site's number counts its element's sites in the structure's order.", "The gradients are those of the magnetic state, whose order, uneven filling of the orbitals or slight distortion can give a site a gradient or an asymmetry that the structure's symmetry forbids. Where it makes a site's atoms differ, the largest is given. An NQR line leaves out the hyperfine field of that order, which would split it.", "The remaining notes are on the crystal's structure and ground state.", "r²SCAN can choose the wrong magnetic order, or give one to a crystal that really has none."], "caution": "The crystal's structure or ground state is in some doubt; see the notes after the results.", "structure": {"cell": {"a": 5.568, "c": 10.337}, "sites": [["Li", "2a", 0, 0, 0], ["Li", "2c", 0, 0.5, 0.25], ["Mn", "2b", 0, 0, 0.5], ["Si", "2d", 0, 0.5, 0.75], ["S", "8g", 0.223, 0.2769, 0.6326]], "relaxed_in": "r²SCAN", "starting_structure": "a calculated one, made by putting other elements into a structure from the Materials Project or the Crystallography Open Database and relaxing it with the learned potential PET-OMat"}, "values": {"sites": {"Li1": {"Vzz_1e21_V_per_m2": -0.013, "asymmetry": 0.0, "isotope": "7Li", "quadrupole_coupling_size_MHz": 0.012, "highest_NQR_line_MHz": 0.006}, "Li2": {"Vzz_1e21_V_per_m2": 0.137, "asymmetry": 0.0, "isotope": "7Li", "quadrupole_coupling_size_MHz": 0.132, "highest_NQR_line_MHz": 0.066}, "Mn": {"Vzz_1e21_V_per_m2": -0.67, "asymmetry": 0.0, "Vzz_axis": "along c", "isotope": "55Mn", "quadrupole_coupling_size_MHz": 5.37, "highest_NQR_line_MHz": 1.61}, "Si": {"Vzz_1e21_V_per_m2": 0.17, "asymmetry": 0.0}, "S": {"Vzz_1e21_V_per_m2": 11.3, "asymmetry": 0.32, "isotope": "33S", "quadrupole_coupling_size_MHz": 18.9, "highest_NQR_line_MHz": 9.6}}}, "ground_state": {"method": "r²SCAN", "program": "dft", "energy_above_hull_meV_per_atom": 6, "magnetic_order": "antiferromagnetic"}, "notes_on_the_results": {"notes": ["By Löwdin's projections, Mn's d orbitals hold 5.34 electrons, and dxy + dx²−y² − (dxz + dyz)/2 − dz² is −0.02, with z along the axis of Vzz. These counts move charge from anions to cations, so they compare only between sites with like neighbours, and to about 0.03 electron. A positive imbalance makes Vzz more positive, but uneven p orbitals, which aren't counted, often outweigh it.", "The remaining notes are on the crystal's structure and ground state.", "The crystal lies 6 meV per atom above another structure of this formula, one built by analogy with a form of Li₂MnGeS₄, in space group Pna2_1.", "Without a U, the gap in r²SCAN of a compound with moments on an open d shell can be several times too narrow."]}, "run_times": {"this_property": ["r²SCAN single point with electric field gradients (16 atoms, 128 k-points, spin-polarised): 29 s on 16 vCPUs (Intel Xeon).", "r²SCAN single point (16 atoms, 128 k-points, spin-polarised): 14 s on 16 vCPUs (AMD EPYC).", "Together these used 11 vCPU-minutes."]}}